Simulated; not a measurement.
{"formula": "MnCo3C", "space_group": "Pm-3m", "property": "magnetic moments under pressure", "method": {"name": "r²SCAN, from cells of slightly less and more volume with the shape and atoms relaxed, at 0 K", "program": "dft", "known_error": "In our tests of r²SCAN on three strongly magnetic metals, the net moment's fall with pressure was within 12% of the measured one in two of them, but three times too small in YFe₂, and in 29 crystals whose d ln m/d ln V was 1 or more, another meta-GGA found no magnetic order in half, and typically differed by a factor of two in the rest."}, "notes": ["The remaining notes are on the crystal's structure and ground state.", "r²SCAN puts the magnetic metals Cr, Fe and Co too low in energy beside many of their compounds, so one that has been made can seem unstable, most of all where that element is among its competing phases.", "A non-collinear magnetic order, of which none was calculated, may be lower.", "r²SCAN can give a metal moments that are too large, or that the real one lacks, and can choose the wrong order."], "values": {"log_moment_slope_with_log_volume": 0.6, "hydrostatic_bulk_modulus_GPa": 211}, "structure": {"cell": {"a": 3.749}, "sites": [["Mn", "1a", 0, 0, 0], ["Co", "3c", 0, 0.5, 0.5], ["C", "1b", 0.5, 0.5, 0.5]], "relaxed_in": "r²SCAN", "starting_structure": "a calculated one from the Alexandria database"}, "ground_state": {"method": "r²SCAN", "program": "dft", "energy_above_hull_meV_per_atom": 116, "magnetic_order": "ferromagnetic"}, "notes_on_the_results": {"notes": ["With 2% less and more volume (steps of 0.02 in ln V), and the shape and atoms relaxed, in the same magnetic order, the pressure changes by +4.41 and −4.03 GPa, which is a bulk modulus of 211 GPa.", "The integral of the spin density's size, which is 1.67 μB per atom, changes by −1.21% when squeezed and by +1.19% when stretched, so d ln m/d ln V is 0.60. The net moment changes by −0.078 and +0.076 μB per formula unit."]}, "run_times": {"this_property": ["r²SCAN relaxation in a fixed cell, 3 runs (5 atoms, 13×13×13 k-mesh, spin-polarised, 1 step): 3 to 15 s each on 16 vCPUs, summing to 30 s."]}}